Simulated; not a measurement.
{"formula": "MoO3", "space_group": "Pnma", "property": "phonon spectrum", "method": {"name": "harmonic phonons by finite displacements in r²SCAN+rVV10", "program": "The DFT code for the forces and phonopy 4.13 for the interpolation, with our own scripts for the force constants and sums", "known_error": "In our tests of r²SCAN on insulators without moments, the highest optical frequency at Γ, without any longitudinal shift, was typically 1.3% from the measured one (91 crystals) and the entropy at 298 K 1.2% (62), with nine in ten within about 6 and 4%, but one soft polar mode was 30% too low."}, "notes": ["The force constants are from frozen waves at 8 distinct wavevectors, on a superlattice that is at least 7 Å across.", "The LO–TO splitting is from Born charges and ε∞ found by perturbation theory with r²SCAN.", "The optical frequencies at Γ are without the shift of the longitudinal modes.", "The sums over the modes are given whether or not the crystal survives to each temperature, and leave out anharmonicity and thermal expansion.", "An instability between the calculated wavevectors could be missed, as could a weak one to a uniform strain.", "The Debye temperature is that of a Debye spectrum with the same mean frequency, and can lie far from the usual one, which rests on the sound waves.", "The dispersion's lines are in the reciprocal axes of the conventional cell, and run from Γ up to the wave that doubles the primitive cell. A point with * is interpolated, which is least sure for the lowest branches, and can make a real mode imaginary. At ζ = 0 the longitudinal modes have their shift for that direction. On a superlattice under 10 Å across, a low mode with * can be off by half or more, as one was in our test of HfVGe. Here the interpolation may well make the lowest modes too soft.", "Wavevectors q are in the reciprocal axes of the conventional cell.", "The remaining notes are on the crystal's structure and ground state.", "A real form can lie above another if it is made at high pressure or temperature. DFT can also misrank two forms, as r²SCAN puts rutile above anatase, and hcp Co above bcc.", "The gap in r²SCAN+rVV10 is typically 20 to 30% too narrow, by our tests."], "caution": "Some of these results are doubtful; see the notes after them.", "values": {"has_imaginary_modes": false, "highest_frequency_cm-1": 1061, "optical_frequencies_at_gamma_cm-1": [51, 55, 60, 78, 98, 108, 126, 145, 151, 193, 205, 221, 229, 234, 251, 254, 260, 272, 273, 288, 294, 334, 335, 338, 344, 354, 361, 366, 374, 427, 466, 468, 486, 534, 535, 644, 644, 781, 786, 788, 788, 1003, 1047, 1050, 1058], "highest_longitudinal_frequency_at_gamma_cm-1": 1061, "frequencies_at_zone_boundary_cm-1": {"q = (1/2, 0, 0)": [34, 34, 35, 35, 36, 36, 92, 92, 118, 118, 148, 148, 198, 198, 226, 226, 238, 238, 266, 266, 268, 268, 292, 292, 334, 334, 344, 344, 360, 360, 370, 370, 467, 467, 486, 486, 535, 535, 644, 644, 786, 786, 790, 790, 1049, 1049, 1060, 1060], "q = (0, 0, 1/2)": [86, 86, 98, 98, 122, 122, 139, 139, 148, 148, 156, 156, 239, 239, 243, 243, 244, 244, 267, 267, 305, 305, 316, 316, 327, 327, 337, 337, 401, 401, 407, 407, 462, 462, 468, 468, 506, 506, 627, 627, 959, 959, 963, 963, 1023, 1023, 1045, 1045], "q = (1/2, 0, 1/2)": [86, 86, 98, 98, 122, 122, 138, 138, 149, 149, 156, 156, 239, 239, 243, 243, 244, 244, 267, 267, 305, 305, 316, 316, 327, 327, 337, 337, 403, 403, 406, 406, 463, 463, 468, 468, 506, 506, 627, 627, 961, 961, 961, 961, 1023, 1023, 1045, 1045], "q = (0, 1/2, 1/2)": [87, 87, 95, 95, 113, 113, 123, 123, 146, 146, 147, 147, 198, 198, 203, 203, 250, 250, 250, 250, 349, 349, 357, 357, 389, 389, 390, 390, 395, 395, 400, 400, 444, 444, 445, 445, 694, 694, 694, 694, 957, 957, 957, 957, 1028, 1028, 1028, 1028], "q = (1/2, 1/2, 1/2)": [91, 91, 91, 91, 119, 119, 119, 119, 146, 146, 146, 146, 201, 201, 201, 201, 250, 250, 250, 250, 353, 353, 353, 353, 389, 389, 389, 389, 398, 398, 398, 398, 444, 444, 444, 444, 694, 694, 694, 694, 957, 957, 957, 957, 1028, 1028, 1028, 1028], "q = (0, 1/2, 0)": [113, 113, 117, 117, 133, 133, 134, 134, 168, 168, 171, 171, 260, 260, 264, 264, 266, 266, 268, 268, 327, 327, 329, 329, 361, 361, 362, 362, 386, 386, 387, 387, 430, 430, 432, 432, 775, 775, 775, 775, 804, 804, 806, 806, 1019, 1019, 1021, 1021], "q = (1/2, 1/2, 0)": [115, 115, 115, 115, 134, 134, 134, 134, 170, 170, 170, 170, 262, 262, 262, 262, 268, 268, 268, 268, 328, 328, 328, 328, 362, 362, 362, 362, 386, 386, 386, 386, 431, 431, 431, 431, 775, 775, 775, 775, 805, 805, 805, 805, 1021, 1021, 1021, 1021]}, "dispersion_cm-1": {"(ζ, 0, 0)": {"ζ = 0": [0, 0, 0, 51, 55, 60, 78, 98, 108, 126, 145, 151, 193, 205, 221, 229, 234, 251, 254, 260, 273, 273, 288, 294, 334, 335, 338, 354, 355, 361, 366, 374, 466, 468, 486, 487, 534, 535, 644, 644, 786, 788, 788, 790, 1047, 1050, 1058, 1061], "ζ = 1/4*": [18, 18, 19, 46, 49, 51, 84, 96, 111, 124, 146, 150, 195, 203, 222, 232, 232, 245, 260, 262, 271, 271, 290, 293, 334, 335, 340, 349, 359, 361, 367, 373, 466, 468, 486, 486, 534, 535, 644, 644, 786, 787, 789, 790, 1048, 1050, 1059, 1061], "ζ = 1/2": [34, 34, 35, 35, 36, 36, 92, 92, 118, 118, 148, 148, 198, 198, 226, 226, 238, 238, 266, 266, 268, 268, 292, 292, 334, 334, 344, 344, 360, 360, 370, 370, 467, 467, 486, 486, 535, 535, 644, 644, 786, 786, 790, 790, 1049, 1049, 1060, 1060]}, "(0, ζ, 0)": {"ζ = 0": [0, 0, 0, 51, 55, 60, 78, 98, 108, 126, 145, 151, 196, 205, 221, 229, 234, 251, 260, 272, 273, 288, 294, 334, 335, 338, 345, 351, 354, 361, 366, 374, 427, 466, 468, 486, 535, 644, 644, 781, 786, 788, 788, 850, 1003, 1047, 1050, 1058], "ζ = 1/4*": [43, 60, 81, 98, 106, 112, 130, 132, 163, 164, 191, 200, 227, 237, 239, 239, 248, 254, 270, 280, 311, 312, 331, 336, 345, 352, 355, 359, 368, 375, 382, 385, 402, 411, 435, 435, 720, 737, 746, 780, 782, 786, 788, 844, 1006, 1036, 1036, 1039], "ζ = 1/2": [113, 113, 117, 117, 133, 133, 134, 134, 168, 168, 171, 171, 260, 260, 264, 264, 266, 266, 268, 268, 327, 327, 329, 329, 361, 361, 362, 362, 386, 386, 387, 387, 430, 430, 432, 432, 775, 775, 775, 775, 804, 804, 806, 806, 1019, 1019, 1021, 1021]}, "(0, 0, ζ)": {"ζ = 0": [0, 0, 0, 51, 55, 60, 78, 98, 108, 126, 145, 151, 193, 205, 221, 229, 235, 251, 254, 260, 272, 273, 288, 294, 334, 338, 345, 345, 354, 366, 374, 390, 427, 466, 468, 505, 534, 535, 644, 644, 781, 786, 788, 983, 1003, 1047, 1051, 1058], "ζ = 1/4*": [45, 47, 63, 83, 114, 121, 127, 133, 139, 158, 159, 186, 206, 217, 220, 223, 235, 241, 254, 261, 278, 289, 298, 303, 325, 327, 336, 340, 381, 387, 391, 394, 443, 458, 467, 479, 522, 523, 636, 636, 879, 888, 903, 981, 1009, 1038, 1046, 1054], "ζ = 1/2": [86, 86, 98, 98, 122, 122, 139, 139, 148, 148, 156, 156, 239, 239, 243, 243, 244, 244, 267, 267, 305, 305, 316, 316, 327, 327, 337, 337, 401, 401, 407, 407, 462, 462, 468, 468, 506, 506, 627, 627, 959, 959, 963, 963, 1023, 1023, 1045, 1045]}}, "density_of_states": {"bin_width_cm-1": 100, "percent_of_modes": [4, 22, 18, 21, 10, 1, 4, 4, 3, 4, 8]}, "mean_frequency_cm-1": 413, "mean_frequency_by_element_cm-1": {"Mo": 276, "O": 459}, "debye_temperature_of_the_mean_frequency_K": 793, "widest_gap_cm-1": 20, "branch_groups": [{"branches": 44, "range_cm-1": [0, 983], "kinetic_energy_percent": {"O": 74, "Mo": 26}}, {"branches": 4, "range_cm-1": [1003, 1061], "kinetic_energy_percent": {"O": 88, "Mo": 12}}], "zero_point_energy_meV_per_atom": 76.9, "vibrational_free_energy_meV_per_atom": {"50 K": 77, "100 K": 75, "200 K": 66, "298 K": 51, "600 K": -32, "1000 K": -195}, "vibrational_entropy_J_per_K_mol_atoms": {"50 K": 1.3, "100 K": 4.6, "200 K": 12.2, "298 K": 18.7, "600 K": 33.0, "1000 K": 44.8}, "isochoric_heat_capacity_J_per_K_mol_atoms": {"50 K": 2.6, "100 K": 7.6, "200 K": 14.4, "298 K": 17.9, "600 K": 22.4, "1000 K": 23.9}, "isochoric_specific_heat_at_298_K_J_per_g_K": 0.498, "mean_on_site_force_constant_N_per_m": {"Mo": 757, "O": 278}, "rms_displacement_along_one_axis_at_298_K_Å": null, "rms_displacement_along_one_axis_at_0_K_Å": null, "rms_displacement_by_axis_at_298_K_Å": null}, "measured": ["The measured heat capacity is 18.75 J/(K·mol of atoms), at 298 K (quoted by the CRC Handbook of Chemistry and Physics, 2000).", "The measured standard entropy is 19.43 J/(K·mol of atoms), at 298 K (quoted by the CRC Handbook of Chemistry and Physics, 2000).", "The measured highest Raman-active phonon that isn't an LO mode is 996 cm⁻¹, by Raman spectroscopy, on flakes (Sakib et al., arXiv:2309.05574, 2023).", "A measured heat capacity is at constant pressure, and so tends to lie above one at constant volume. It also includes any share of the spins and of the conduction electrons.", "A measured entropy includes any share of the spins and of the conduction electrons, and what expansion adds, which a value at a fixed volume leaves out.", "A measured frequency includes anharmonicity, which a harmonic one leaves out, and a mode that the measurement doesn't see can lie higher.", "Measured: Debye temperature 340 K (calorimetric, specific heat).", "Measured: heat capacity 73.64 J/(mol K) (rhombic, single crystal, 298.73 K).", "Measured: heat capacity 75 J/(mol K) (orthorhombic, 298 K).", "Measured: heat capacity 74 J/(mol K) (298 K).", "Measured: highest zone-centre phonon 996 cm⁻¹ (298 K, b_u Mo-O stretch, infrared).", "Measured: highest zone-centre phonon 992 cm⁻¹ (alpha, orthorhombic layered, 300 K, micro-Raman).", "Measured: highest zone-centre phonon 995 cm⁻¹ (α, orthorhombic, powder, Raman-active modes only, Raman scattering).", "Measured: standard entropy 77.74 J/(mol K) (298.15 K).", "Measured: standard entropy 77.7 J/(mol K), or 19.4 J/(K·mol of atoms) (orthorhombic, 298 K).", "Measured: standard entropy 18.68 cal/(mol K) (298 K)."], "structure": {"cell": {"a": 13.766, "b": 3.677, "c": 3.907}, "sites": [["Mo", "4c", 0.105, 0.25, 0.0779], ["O", "4c", 0.0889, 0.25, 0.5205], ["O", "4c", 0.2256, 0.25, 0.0345], ["O", "4c", 0.4338, 0.25, 0.4999]], "relaxed_in": "r²SCAN+rVV10", "starting_structure": "a measured one from the Crystallography Open Database"}, "ground_state": {"method": "r²SCAN+rVV10", "program": "dft", "energy_above_hull_meV_per_atom": 24, "magnetic_order": "none"}, "notes_on_the_results": {"notes": ["No mode is imaginary at the wavevectors that were calculated. Between them the interpolation dips to 30i cm⁻¹ in a few modes, which is probably its own error. Calculated directly at q = (0, 1/6, 0), where it gave 26i, the lowest mode is 45 cm⁻¹.", "The zone's boundary is listed only where a wave doubles the cell. The softest mode there has 67% of its kinetic energy on Mo and 33% on O, and moves the atoms mostly along a.", "The displacements are unsettled and may be far off, and the sums at 50 to 200 K are less sure than the rest, since they rest on the longest waves, which the interpolation makes too soft.", "The remaining notes are on the crystal's structure and ground state.", "The crystal lies 24 meV per atom above another structure of this formula, in space group P2_1/c."]}, "run_times": {"this_property": ["r²SCAN+rVV10 single point, 2 runs (16 atoms): 28 s (128 k-points) and 38 s (144 k-points) on 4 vCPUs (AMD EPYC).", "r²SCAN+rVV10 single point, 70 runs: from 27 s (16 atoms, 128 k-points) to 6.8 min (96 atoms, 24 k-points) on 16 vCPUs, summing to 1.7 h.", "r²SCAN DFPT permittivity and Born charges with their ground state (16 atoms, 50 k-points, 144-point k-mesh for the field's response in a reduced basis): 2.3 min on 16 vCPUs (AMD EPYC).", "phonopy, phonon spectrum and thermal properties from given force constants (16 atoms): 3 s on 4 vCPUs (AMD EPYC).", "phonopy, phonon density of states from given force constants (16 atoms): 4 s on 4 vCPUs (Intel Xeon).", "phonopy, phonon dispersion from given force constants (16 atoms): 2 s on 4 vCPUs (AMD EPYC).", "Together these used 28 vCPU-hours."]}}